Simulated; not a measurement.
{"step": "Mo(C6H6)2* → Mo(cyclo[CCHCHCHCHCH])(C6H6)* + H*", "covered_by": "O*, 20 in the cell, or 11.4 a nm²", "abbreviations": {"C6H6": "benzene, C6H6"}, "face": "Mo(110)", "about": "Part of a network of reactions for the thermal atomic layer deposition of Mo on itself. The slab was cut from the crystal at rev-vdW-DF2's lattice (a = 3.149 Å), and is 6.7 Å thick, with its lowest 50% of atoms held. In rev-vdW-DF2's tests of this slab with Cl, CO and an adatom, a finer k-mesh than the energies' moved an energy of adsorption by up to 0.03 eV (1.5%), a wider cell (where the site was the same) by 0.02 eV (0.8%), and more held layers by 0.02 eV (0.9%), where the percentages are of those energies' mean size. ", "method": "Plane-wave PAW DFT in our DFT code. rev-vdW-DF2 made the structures and vibrations, from starts that learned potentials proposed, and r²SCAN+rVV10, optB88-vdW and RPBE are single points on those structures. optB88-vdW is close kin to rev-vdW-DF2, so their agreement shows little. RPBE has no dispersion, so it binds large fragments too weakly, to the slab and to each other. A star marks what is adsorbed. Energies are electronic, with no zero-point energy unless they say so. PET-MAD ran with D3 dispersion. The slab is Mo100, with its lowest 50 atoms held, in a cell of 1.75 nm² by 27.5 Å, with a dipole correction. Its k-mesh is 2×2 shifted for structures and 3×3 for energies, which are extrapolated from a Gaussian smearing of 0.2 eV. Each energy had a search for lower electronic states. rev-vdW-DF2's also tested for a magnet, and the other methods have spin only where it found one. In a bond or a structure the slab's atoms are marked (s) and the layer's (l), and z is from the slab's highest atom under the layer alone. Atoms count as bonded within 1.22 times the sum of their covalent radii plus 0.1 Å, and hollows of different stacking aren't told apart. Wavenumbers are with the slab held still, so by the reduced mass the stretch of a bond to one of its atoms is too low, by up to about half where that atom is much the lighter. The layer is held still too, so the stretch of a heavy atom's bond to one of its light atoms can be several times too low. The layer's copies are spectators, and whatever the equation names is added to them. Every structure has that same count, which stay whole on the slab but are arranged anew, and its energy is taken against the layer alone, as its own search arranged it, which needn't be the lowest way. What is added can squeeze the spectators into the rest of a small cell, which can cost more than on a wide face at this coverage. Only a metal atom that is added, bare or in a complex, may bond to spectators, and not if one of its ligands is their like. Any other bond to one counts as another species, and so as another step. Whether such a layer would form, or last at a process's temperature, isn't tested here. Each reactant and product is at its lowest found, in a cell of its own with the whole layer. But Mo(C6H6)2* was sought by landing the free molecule, so a lower form may lie behind a barrier. A path may pass through such a form, and the values still count from the given one.", "the_layer_alone_in_rev-vdW-DF2": {"copies_by_their_bonds": {"O to 3 Mo": 16, "O to 4 Mo": 4}}, "search": "The learned potential PET-MAD began 18 scans and 40 guesses with the bonds half made, tried tops in 112 further arrangements of the spectators, and refined the lowest. DFT tried 4 of its lowest paths, and a lower one may exist. Moves between sites, of the spectators too, are taken to be faster than the step.", "known_errors": ["Against 15 barriers of small molecules on Ru, Rh, Ir and NiAl, derived from measurements (three are those of functionals that match molecular beams, one of them RPBE), the mean absolute error was 0.41 eV (46% of the mean size) in rev-vdW-DF2, 0.50 (55%) in r²SCAN+rVV10, 0.35 (39%) in optB88-vdW and 0.16 (18%) in RPBE. On average rev-vdW-DF2 put the 7 from the gas 0.56 eV (77%) too low, the 5 splittings on the surface 0.29 eV (31%) too low and the 3 recombinations 0.28 eV (22%) too high. In rev-vdW-DF2, 29 differences between them of over 0.2 eV (0.87 on average) were 58% off, and 86% had the right sign. So rev-vdW-DF2 missed our pass mark (0.2 eV and 25%, with differences under 50% off and 85% right in sign). RPBE met it. Trends between faces are barely tested. No measured case had a halogen, a precursor or a large ligand, or was on Mo or a silicide.", "In all 26 whole reactions that were checked against tabulated enthalpies (of metal halides, carbonyls and RuO₄), all four methods put the way from the gaseous precursor to the film too far uphill, by a mean 1.6 to 1.9 eV a molecule (47% to 57% of the mean size). Their spread doesn't show this error, and how it's shared among the steps is unknown.", "That check is of clean faces. Among spectators only two values were checked, water's binding among O on Ru and CO's barrier to burning among O on Rh (with 0.44 of a layer, against the measured 0.5), and the mean absolute error was 0.18 eV (20% of the mean size) in rev-vdW-DF2, 0.33 (37%) in r²SCAN+rVV10, 0.18 (21%) in optB88-vdW and 0.27 (30%) in RPBE. These are too few for a pass.", "A lower arrangement may exist. A fragment that is no step's reactant has seldom had such a start.", "Of 161 random states and tops on covered faces, a search twice as long from another seed found one lower by over 0.1 eV for 29 (18%), by 1.12 eV at most, and only a higher one for 25. It found one for 1 of the 2 that had none.", "In 14 random cases with no spin in the narrower cells, VASP's r²SCAN+rVV10 gave the saddles' heights over their two ends within 0.008 eV of this program's on average (1.0% of their mean size), and 0.04 eV at worst."], "outcome": "The top is a saddle that was converged on DFT's forces, with a negative curvature along its mode. DFT relaxations from its two sides gave the structures before and after it. Those could stop at 0.05 eV/Å, so either may be a shelf and no true minimum.", "top_above_the_reactants_eV": {"covered": {"rev-vdW-DF2": 1.26, "r²SCAN+rVV10": 1.24, "optB88-vdW": 1.41, "RPBE": 2.17, "range": "0.93 eV, 61% of their mean size (0.17 eV without RPBE)"}, "clean": {"rev-vdW-DF2": 0.67, "r²SCAN+rVV10": 0.72, "optB88-vdW": 0.69, "RPBE": 0.71}}, "top_above_the_free_molecule_eV": {"covered": {"rev-vdW-DF2": -0.55, "r²SCAN+rVV10": -0.86, "optB88-vdW": -0.65, "RPBE": 1.28, "range": "2.14 eV, 256% of their mean size (0.31 eV without RPBE)", "signs": "differ, but only by RPBE's"}, "clean": {"rev-vdW-DF2": -1.34, "r²SCAN+rVV10": -1.53, "optB88-vdW": -1.17, "RPBE": 0.57}}, "top_above_the_products_eV": {"covered": {"rev-vdW-DF2": 2.69, "r²SCAN+rVV10": 2.88, "optB88-vdW": 2.56, "RPBE": 1.52, "range": "1.36 eV, 56% of their mean size (0.32 eV without RPBE)"}, "clean": {"rev-vdW-DF2": 4.25, "r²SCAN+rVV10": 4.58, "optB88-vdW": 4.13, "RPBE": 3.21}}, "reaction_energy_eV": {"covered": {"rev-vdW-DF2": -1.43, "r²SCAN+rVV10": -1.64, "optB88-vdW": -1.15, "RPBE": 0.66, "range": "2.30 eV, 189% of their mean size (0.49 eV without RPBE)", "signs": "differ, but only by RPBE's"}, "clean": {"rev-vdW-DF2": -3.58, "r²SCAN+rVV10": -3.86, "optB88-vdW": -3.44, "RPBE": -2.49}}, "rise_of_the_top_from_the_clean_face_eV": {"rev-vdW-DF2": 0.79, "r²SCAN+rVV10": 0.67, "optB88-vdW": 0.52, "RPBE": 0.71, "range": "0.27 eV, 40% of their mean size (0.27 eV without RPBE)", "signs": "agree"}, "rates": {"about": "By transition-state theory, at kT/h over the highest in free energy of the top and the two sides, with no tunnelling, diffusion or count of equivalent paths. Where two fragments meet, a constant is per site, and is to be multiplied by both coverages. The adsorbate's atoms vibrate harmonically on a rigid slab, with imaginary modes and those under 50 cm⁻¹ raised to that, which understates the entropy of what is loosely bound. They leave out the layer's own vibrations and the entropy of its arrangements.", "°C": [200, 300, 400], "forward": {"rev-vdW-DF2_zero_point_change_to_the_top_eV": -0.2, "rev-vdW-DF2_prefactor_over_the_top_at_300_°C_per_s": "2.6e+12", "log10_rate_constant_per_s": {"rev-vdW-DF2": [1.0, 3.1, 4.5], "r²SCAN+rVV10": [1.3, 3.3, 4.7], "optB88-vdW": [-0.5, 1.8, 3.4], "RPBE": [-8.7, -4.9, -2.3], "range": [10.0, 8.2, 7.0], "range_without_RPBE": [1.8, 1.5, 1.3]}}, "backward": {"rev-vdW-DF2_zero_point_change_to_the_top_eV": -0.08, "rev-vdW-DF2_prefactor_over_the_top_at_300_°C_per_s": "1.5e+14", "log10_rate_constant_per_s": {"rev-vdW-DF2": [-13.8, -8.8, -5.4], "r²SCAN+rVV10": [-15.7, -10.5, -6.7], "optB88-vdW": [-12.4, -7.7, -4.4], "RPBE": [-1.3, 1.5, 3.4], "range": [14.4, 12.0, 10.1], "range_without_RPBE": [3.3, 2.8, 2.3]}}, "from_the_gas": {"about": "Of an ideal gas that is trapped at every collision, and then either leaves or takes this step, on 15 sites a nm². It assumes a free way to where the path begins, which may be a ready hole in the layer, so the real chance may be orders of magnitude lower.", "collisions_per_site_and_s_at_10_Pa": [5100.0, 4600.0, 4300.0], "log10_chance_per_collision_if_the_way_in_is_free": {"rev-vdW-DF2": [0.0, 0.0, -0.1], "r²SCAN+rVV10": [0.0, 0.0, 0.0], "optB88-vdW": [0.0, 0.0, 0.0], "RPBE": [-17.0, -14.6, -12.9], "range": [17.0, 14.6, 12.9], "range_without_RPBE": [0.0, 0.0, 0.1]}}}, "in_rev-vdW-DF2": {"apart": {"Mo(C6H6)2*": "it lies clear of the slab", "Mo(cyclo[CCHCHCHCHCH])(C6H6)*": "Mo to 4 Mo; C to 1 Mo (×3); C to 2 Mo (×2); Mo to a spectator's O", "H*": "H to 3 Mo"}, "along_the_path": {"before": {"eV_against_the_top_on_the_structures_mesh": -0.64, "parting_C6–H7_Å": 1.09, "bonded": "it lies clear of the slab"}, "top": {"eV_against_the_top_on_the_structures_mesh": 0.0, "parting_C6–H7_Å": 1.46, "bonded": "C to 2 Mo; H to 1 Mo"}, "after": {"eV_against_the_top_on_the_structures_mesh": -0.79, "parting_C6–H7_Å": 2.47, "bonded": "C to 2 Mo; H to 2 Mo; C to 1 Mo; H to 1 Mo"}}, "at_the_top": {"bonds_to_the_slab_Å": {"C6–Mo(s)": [2.28, 2.55], "H7–Mo(s)": [1.82]}, "own_bonds_Å": {"Mo1–C2": 2.29, "Mo1–C4": 2.23, "C2–C4": 1.42, "Mo1–C6": 2.33, "C4–C6": 1.45, "Mo1–C8": 2.25, "C6–C8": 1.46, "Mo1–C10": 2.29, "C8–C10": 1.43, "Mo1–C12": 2.32, "C2–C12": 1.42, "C10–C12": 1.42, "Mo1–C14": 2.3, "Mo1–C16": 2.28, "C14–C16": 1.42, "Mo1–C18": 2.28, "C16–C18": 1.42, "Mo1–C20": 2.29, "C18–C20": 1.42, "Mo1–C22": 2.28, "C20–C22": 1.42, "Mo1–C24": 2.3, "C14–C24": 1.42, "C22–C24": 1.43}, "bader_charge_e": 0.17, "bader_charges_e": {"Mo1": 1.16, "C2": -0.09, "C4": -0.14, "C6": -0.37, "C8": -0.22, "C10": -0.1, "C12": -0.09, "C14": -0.11, "C16": -0.11, "C18": -0.1, "C20": -0.11, "C22": -0.12, "C24": -0.11}, "work_function_eV": {"the_layer_alone": 6.07, "with_it": 4.24}, "moment_of_the_cell_μB": 0.59, "wavenumbers_cm-1": "1102i 31 42 50 61 69 103 122 143 177 278 335 345 346 380 394 399 411 446 460 578 589 595 605 610 624 764 768 802 832 843 850 865 871 882 896 909 918 929 959 975 990 993 995 999 1045 1117 1122 1129 1132 1147 1223 1312 1313 1360 1367 1383 1416 1418 1436 1445 1470 1478 1556 2943 3078 3086 3088 3090 3092 3095 3098 3103 3105 3107", "to_the_nearest_spectators_Å": ["H5–O(l) 2.26", "H9–O(l) 2.31", "H9–O(l) 2.61"], "structure_Å": "Mo1 0.00 0.00 4.18; C2 2.20 -0.56 3.90; H3 3.06 -0.22 4.49; C4 1.75 0.24 2.82; H5 2.27 1.18 2.60; C6 0.67 -0.20 1.96; H7 -0.49 0.60 1.58; C8 -0.05 -1.40 2.41; H9 -1.08 -1.58 2.08; C10 0.37 -2.16 3.54; H11 -0.20 -3.05 3.84; C12 1.52 -1.75 4.26; H13 1.85 -2.32 5.13; C14 -2.08 0.98 4.18; H15 -2.85 0.90 3.41; C16 -1.09 2.00 4.10; H17 -1.09 2.70 3.26; C18 -0.08 2.09 5.09; H19 0.70 2.86 5.00; C20 -0.04 1.16 6.16; H21 0.76 1.21 6.90; C22 -1.01 0.11 6.22; H23 -0.96 -0.62 7.03; C24 -2.04 0.04 5.24; H25 -2.77 -0.77 5.28; Mo(s) 0.33 0.88 -0.01; Mo(s) 1.22 -1.64 -0.07; O(l) 3.55 2.36 1.16; O(l) -2.30 -3.16 0.91; O(l) -3.20 -0.58 0.92"}}, "notes": ["Mo(C6H6)2* is bound differently on the clean face (C to 3 Mo; C to 1 Mo (×5)), so the two faces' values are of unlike states.", "Mo(cyclo[CCHCHCHCHCH])(C6H6)* is bound differently on the clean face (Mo to 4 Mo; C to 1 Mo (×6); C to 2 Mo (×4); C to 3 Mo), so the two faces' values are of unlike states.", "Some of the clean face's values are from a cell of another width."], "doubts": ["Some of these results are doubtful; see the notes after them."], "notes_on_the_results": {"doubts": ["Mo(C6H6)2* has no bond to the surface, but a Bader charge of +0.80 e in rev-vdW-DF2. The energy of such a transfer of charge depends on the cell's area, and these functionals tend to overstate it.", "Mo(cyclo[CCHCHCHCHCH])(C6H6)* has a ring that lies on the surface, and holds its Mo by only one carbon, so it's well on the way to splitting.", "Mo(cyclo[CCHCHCHCHCH])(C6H6)* on the clean face has a ring that lies on the slab, and holds its Mo by only one carbon, so it's well on the way to splitting."]}, "run_times": ["a search for a fragment's layers with the learned potential PET-MAD (137 atoms): 3,365 s on 16 vCPUs (AMD EPYC).", "anneals by molecular dynamics, and relaxations with a learned potential, and not DFT (120 atoms): 127 s on one shared H100.", "relaxations with a learned potential, and not DFT (120 atoms): 2 s on one shared H100.", "rev-vdW-DF2 relaxation of a slab in our DFT code, 5 runs (120 atoms): 97 to 181 s each on 16 vCPUs (AMD EPYC).", "rev-vdW-DF2 single point on a slab in our DFT code, with a search for lower electronic states, 2 runs (120 atoms): 64 to 420 s each on 16 vCPUs (AMD EPYC).", "a search for a fragment's poses with the learned potential PET-MAD (125 atoms): 539 s on 16 vCPUs (AMD EPYC).", "a search for a step's saddles with the learned potential PET-MAD, 2 runs (125 to 145 atoms): 1,010 to 3,421 s each on 16 vCPUs (AMD EPYC).", "a search for a fragment's poses among spectators with the learned potential PET-MAD (145 atoms): 636 s on 16 vCPUs (AMD EPYC).", "rev-vdW-DF2 search for a saddle and its ends in our DFT code, with the learned potential PET-MAD choosing the steps, 2 runs (145 atoms): 5,235 to 9,581 s each on 16 vCPUs (AMD EPYC).", "a run of our DFT code that needed more memory (120 atoms): 266 s on 16 vCPUs (AMD EPYC).", "rev-vdW-DF2 single point on a slab in our DFT code, with a search for lower electronic states, 2 runs (120 to 145 atoms): 301 to 310 s each on 32 vCPUs (AMD EPYC).", "r²SCAN+rVV10 single point on a slab in our DFT code, with a search for lower electronic states (120 atoms): 423 s on 16 vCPUs (AMD EPYC).", "optB88-vdW single point on a slab in our DFT code, with a search for lower electronic states (120 atoms): 142 s on 16 vCPUs (AMD EPYC).", "RPBE single point on a slab in our DFT code, with a search for lower electronic states (120 atoms): 119 s on 16 vCPUs (AMD EPYC).", "r²SCAN+rVV10 single point on a slab in our DFT code, with a search for lower electronic states (145 atoms): 1,136 s on 32 vCPUs (Intel Xeon).", "optB88-vdW single point on a slab in our DFT code, with a search for lower electronic states (145 atoms): 1,810 s on 32 vCPUs (Intel Xeon).", "RPBE single point on a slab in our DFT code, with a search for lower electronic states (145 atoms): 217 s on 32 vCPUs (AMD EPYC).", "rev-vdW-DF2 force constants of an adsorbate by finite differences in our DFT code, 5 runs (145 atoms): 2,305 to 6,078 s each on 16 vCPUs (AMD EPYC, Intel Xeon)."]}